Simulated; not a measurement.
{"material": "amorphous Si₆₈Al₃₂ oxynitride with 68% N", "family": "silicate glasses and oxynitrides", "design": {"base": "Si", "second": "Al", "second_percent": 32, "third": null, "third_percent": 0, "fourth": null, "fourth_percent": 0, "nitrogen": 68}, "nominal_atomic_percent": {"Al": 13.48, "N": 39.35, "O": 18.52, "Si": 28.65}, "method": "One cell of this glass, which learned potentials quenched from the melt and DFT then relaxed. One cell's values scatter about the glass's. Springs kept the hot anions from pairing. So fast a quench leaves more disorder than a real glass has, and the composition may really crystallise or unmix. VASP then calculated the cells in r²SCAN+rVV10 at one k-point, without spin. A cell counts as relaxed if no force is over 0.15 eV/Å. A learned potential proposes how the ions follow a strain or a field, and directions in which it slides are pinned. That can leave one cell's modulus a fifth too high. The moduli are Voigt's averages, an upper bound. Neighbours are counted within 1.32 times the cation's usual distance to its three nearest anions, and their means are over the cations. The mean bond length averages each kind of bond's median. The formation energy is from the elements' crystals and molecules, whose runs had their own cutoff and k-meshes, with no correction. The electrons' responses are plain r²SCAN's. The spectrum is of independent electrons on a finer mesh, with the empty bands raised by HSE06's shift. Tauc's line is fitted where α is 30,000 to 200,000 per cm, and no gap is given where it ends well below the cells' lowest transitions. The index is at 633 nm, from ε∞ in a finite field, with that spectrum's dispersion.", "check_against_measurements": {"summary": "Against measurements on dense films and bulk glasses of oxides and oxynitrides, this method's mean error, and its root-mean-square error in a change, were: density 1% low and 5% (45 cases); Young's modulus 18% low and 21% (29 cases); index 1% high and 3% (34 cases); dielectric constant κ 3% low and 37% (76 cases); Tauc gap 13% low and 23% (31 cases, and 1 with no value). Over amorphous materials of all sorts, they were 1% high and 2% for 50 bond lengths, and 1% high and 13% for 53 coordination numbers. No formation energy or thermal conductivity was compared.", "properties": {"density": {"bar": "met", "least_change_taken_as_resolved": "12%"}, "Young's modulus": {"bar": "missed, with an error in a change of 21% (23% among films), against a bar of 11% and 64% for predicting no change", "least_change_taken_as_resolved": "26%"}, "refractive index": {"bar": "missed, with an error in a change of 4.1% among films, against a bar of 3.5% and 19% for predicting no change", "least_change_taken_as_resolved": "7%"}, "dielectric constant κ": {"bar": "missed, with an error in a change of 37% (45% among films), against a bar of 15% and 90% for predicting no change", "least_change_taken_as_resolved": "45%"}, "Tauc gap": {"bar": "missed, with an error in a change of 23%, against a bar of 9% and 39% for predicting no change", "least_change_taken_as_resolved": "26%"}, "mean bond length": {"bar": "missed, with an error in a change of 2.7% among films, against a bar of 2% and 22% for predicting no change", "least_change_taken_as_resolved": "4%"}, "mean coordination number": {"bar": "missed, with an error in a change of 13% (15% among films), against a bar of 10% and 69% for predicting no change", "least_change_taken_as_resolved": "17%"}}}, "atoms_in_the_cell": {"Al": 13, "N": 39, "O": 17, "Si": 28}, "density_g_per_cm3": 3.081, "youngs_modulus_gpa": 224.103, "mean_coordination": 4.146, "mean_bond_length_angstrom": 1.777, "formation_energy_ev_per_atom": -1.676, "static_dielectric_constant": 8.964, "refractive_index": 1.938, "tauc_gap_ev": 4.88, "bulk_modulus_gpa": 154.353, "shear_modulus_gpa": 89.07, "electronic_dielectric_constant": 3.665, "hse06_gap_between_levels_at_gamma_ev": 4.568, "failures": [], "structure_from_the_learned_potential": {"cubic_cell_side_angstrom": 10.187, "positions_angstrom": {"Al": [[0.375, 5.348, 1.452], [9.865, 2.757, 6.41], [5.527, 9.083, 5.204], [1.083, 2.347, 1.213], [2.219, 2.029, 5.476], [4.867, 10.113, 7.773], [6.293, 3.373, 9.977], [7.232, 3.97, 5.433], [4.305, 2.607, 2.358], [5.931, 0.586, 0.232], [6.171, 5.344, 7.945], [1.83, 3.508, 7.931], [8.725, 7.766, 1.667]], "N": [[0.733, 7.893, 9.405], [9.498, 9.327, 1.091], [0.527, 1.166, 2.648], [2.956, 1.396, 1.71], [1.169, 1.903, 7.158], [8.302, 0.913, 3.151], [2.264, 5.033, 8.932], [1.574, 0.292, 9.641], [5.296, 7.593, 1.039], [10.105, 6.766, 2.433], [4.34, 6.046, 4.966], [8.714, 8.084, 7.427], [1.717, 5.198, 4.82], [3.254, 3.382, 3.846], [2.48, 0.41, 4.55], [0.032, 4.5, 7.087], [7.017, 4.451, 1.134], [9.688, 5.084, 10.061], [1.171, 9.408, 6.934], [5.901, 0.019, 1.951], [9.645, 6.716, 5.275], [9.259, 0.289, 8.463], [6.005, 2.881, 6.269], [7.09, 5.596, 6.372], [7.573, 4.694, 8.843], [1.235, 3.956, 2.058], [3.17, 3.613, 6.483], [4.712, 8.411, 3.678], [6.721, 9.271, 9.373], [6.672, 0.126, 7.038], [2.02, 7.894, 4.56], [8.323, 2.314, 5.432], [6.762, 7.765, 5.316], [4.969, 3.947, 8.583], [0.564, 2.809, 4.682], [2.622, 2.709, 9.597], [1.327, 6.81, 7.273], [6.781, 5.028, 3.951], [6.073, 2.61, 3.017]], "O": [[3.161, 6.583, 2.44], [9.756, 2.191, 0.35], [9.867, 9.036, 3.801], [4.025, 9.146, 6.366], [9.045, 2.785, 8.201], [5.72, 6.839, 8.676], [1.892, 9.201, 1.813], [5.073, 2.36, 0.62], [8.71, 3.508, 3.023], [7.223, 1.769, 9.753], [3.087, 7.217, 9.943], [7.799, 6.995, 0.247], [6.143, 0.545, 4.65], [4.082, 1.407, 7.311], [4.129, 4.97, 0.759], [4.341, 0.226, 9.536], [7.341, 8.088, 2.645]], "Si": [[3.041, 1.134, 10.136], [9.245, 4.422, 8.521], [3.533, 4.173, 9.642], [6.099, 6.202, 4.939], [8.828, 1.658, 9.393], [6.853, 1.441, 5.935], [9.53, 10.118, 2.583], [0.289, 8.1, 7.704], [2.073, 0.371, 2.825], [3.349, 4.634, 5.088], [0.318, 7.532, 3.941], [5.808, 8.549, 2.375], [8.011, 5.344, 0.158], [1.908, 6.663, 8.914], [3.498, 7.246, 3.902], [4.6, 2.929, 7.181], [1.543, 3.876, 3.689], [0.827, 0.491, 8.037], [6.322, 7.715, 9.872], [9.321, 2.19, 3.806], [7.855, 9.497, 8.057], [8.13, 7.115, 6.096], [7.116, 3.938, 2.728], [2.362, 9.247, 5.623], [0.895, 9.158, 0.424], [3.922, 6.605, 1.006], [6.628, 1.03, 3.07], [0.677, 5.775, 6.082]]}}, "structure_relaxed_by_dft": {"cubic_cell_side_angstrom": 10.177, "positions_angstrom": {"Al": [[0.368, 5.341, 1.443], [9.855, 2.756, 6.391], [5.529, 9.082, 5.218], [1.092, 2.35, 1.212], [2.212, 2.046, 5.457], [4.897, 10.067, 7.802], [6.291, 3.374, 9.956], [7.226, 3.962, 5.43], [4.296, 2.611, 2.35], [5.907, 0.607, 0.24], [6.159, 5.333, 7.932], [1.831, 3.499, 7.93], [8.719, 7.76, 1.662]], "N": [[0.74, 7.882, 9.401], [9.477, 9.326, 1.088], [0.508, 1.177, 2.663], [2.936, 1.404, 1.706], [1.169, 1.903, 7.144], [8.282, 0.918, 3.151], [2.257, 5.019, 8.935], [1.562, 0.291, 9.63], [5.288, 7.581, 1.045], [10.095, 6.762, 2.423], [4.345, 6.03, 4.963], [8.708, 8.071, 7.42], [1.726, 5.195, 4.821], [3.256, 3.386, 3.829], [2.481, 0.419, 4.55], [0.033, 4.498, 7.074], [6.99, 4.465, 1.13], [9.673, 5.089, 10.044], [1.169, 9.399, 6.923], [5.882, 0.02, 1.951], [9.635, 6.705, 5.265], [9.249, 0.283, 8.454], [5.992, 2.874, 6.255], [7.098, 5.588, 6.368], [7.56, 4.669, 8.833], [1.242, 3.96, 2.047], [3.17, 3.58, 6.472], [4.715, 8.397, 3.689], [6.674, 9.272, 9.331], [6.678, 0.109, 7.003], [2.019, 7.891, 4.556], [8.318, 2.309, 5.423], [6.763, 7.762, 5.313], [4.961, 3.94, 8.576], [0.565, 2.818, 4.669], [2.615, 2.698, 9.588], [1.33, 6.799, 7.272], [6.79, 5.025, 3.949], [6.064, 2.615, 3.004]], "O": [[3.155, 6.583, 2.445], [9.758, 2.189, 0.345], [9.852, 9.027, 3.803], [4.024, 9.132, 6.373], [9.044, 2.777, 8.185], [5.704, 6.817, 8.671], [1.873, 9.201, 1.819], [5.067, 2.356, 0.613], [8.705, 3.508, 2.99], [7.215, 1.766, 9.742], [3.085, 7.204, 9.933], [7.789, 7.001, 0.232], [6.118, 0.553, 4.638], [4.123, 1.386, 7.363], [4.125, 4.961, 0.767], [4.322, 0.196, 9.556], [7.337, 8.085, 2.639]], "Si": [[3.027, 1.121, 10.127], [9.234, 4.415, 8.509], [3.528, 4.16, 9.639], [6.104, 6.2, 4.933], [8.824, 1.652, 9.382], [6.848, 1.44, 5.92], [9.504, 10.108, 2.587], [0.293, 8.091, 7.702], [2.062, 0.38, 2.83], [3.358, 4.619, 5.081], [0.319, 7.521, 3.933], [5.801, 8.54, 2.381], [7.995, 5.343, 0.151], [1.904, 6.648, 8.909], [3.499, 7.236, 3.911], [4.598, 2.91, 7.182], [1.548, 3.887, 3.675], [0.829, 0.492, 8.024], [6.297, 7.712, 9.858], [9.336, 2.187, 3.768], [7.85, 9.485, 8.039], [8.128, 7.107, 6.089], [7.108, 3.94, 2.718], [2.363, 9.241, 5.622], [0.883, 9.153, 0.423], [3.914, 6.596, 1.011], [6.611, 1.035, 3.065], [0.68, 5.774, 6.074]]}}, "run_times": ["melt and quench on the learned potential PET-MAD-S 1.6, 6 runs (97 to 102 atoms): 6,593 to 8,324 s each on 4 vCPUs (AMD EPYC).", "r²SCAN+rVV10 relaxation in VASP, 6 runs (97 to 102 atoms): 225 to 381 s each on 16 vCPUs (AMD EPYC, Intel Xeon).", "r²SCAN response to a field in VASP, 4 runs (97 to 102 atoms): 371 to 1,039 s each on 16 vCPUs (AMD EPYC, Intel Xeon).", "r²SCAN+rVV10 force constants in VASP, 4 runs (97 to 102 atoms): 329 to 453 s each on 16 vCPUs (AMD EPYC, Intel Xeon).", "r²SCAN+rVV10 elastic constants in VASP, 6 runs (97 to 102 atoms): 447 to 758 s each on 16 vCPUs (AMD EPYC, Intel Xeon).", "HSE06 levels in VASP, 4 runs (97 to 102 atoms): 77 to 129 s each on 16 vCPUs (AMD EPYC, Intel Xeon).", "r²SCAN optical spectrum in VASP, 4 runs (97 to 102 atoms): 241 to 420 s each on 16 vCPUs (AMD EPYC, Intel Xeon)."]}